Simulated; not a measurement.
{"formula": "CaGeS2", "space_group": "Pmc2_1", "property": "band gap", "method": {"name": "HSE06, without phonons or spin–orbit coupling, but for the values that name the coupling", "program": "dft", "known_error": "In our tests on 150 semiconductors to which it gave 1 to 4 eV, HSE06 missed the measured gap by 0.3 eV on average, and was up to about 1 eV too narrow in ionic ones."}, "notes": ["Coordinates of k are in the reciprocal axes of the conventional cell."], "values": {"band_gap_eV": 1.06, "gap_type": "direct", "valence_top_at": "zone-boundary point k = (0, 0.5, 0)", "conduction_bottom_at": "zone-boundary point k = (0, 0.5, 0)", "least_direct_gap_eV": 1.06, "band_gap_with_spin_orbit_eV": 1.06}, "structure": {"cell": {"a": 3.929, "b": 3.971, "c": 10.846}, "sites": [["Ca", "2a", 0, 0.1901, 0], ["Ge", "2b", 0.5, 0.3786, 0.2346], ["S", "2a", 0, 0.2402, 0.7252], ["S", "2b", 0.5, 0.3097, 0.4454]], "relaxed_in": "r²SCAN", "starting_structure": "a calculated one from the Open Quantum Materials Database"}, "ground_state": {"method": "r²SCAN", "program": "dft", "energy_above_hull_meV_per_atom": 87, "band_gap_eV": 0.84, "magnetic_order": "none"}, "notes_on_the_results": {"notes": ["Spin–orbit coupling doesn't change the gap in r²SCAN on this structure, and so is taken not to change HSE06's."]}, "run_times": {"this_property": ["HSE06 single point (8 atoms, 96 k-points): 19 s on 16 vCPUs (AMD EPYC).", "r²SCAN+SOC single point with band energies (8 atoms, 100 k-points, with a search for the band edges over many further k-points): 23 s on 16 vCPUs (AMD EPYC).", "Together these used 11 vCPU-minutes.", "Of these, the runs added for a study of the band edges with spin–orbit coupling (methods run: r²SCAN+SOC) used 6.1 vCPU-minutes.", "A calculation may also rest on runs that weren't added for it."]}}